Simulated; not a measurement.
{"step": "Hf(N(CH3)2)N* → Hf(N(CH3)2)* + N*", "face": "HfN(100)", "about": "Part of a network of reactions for the thermal atomic layer deposition of HfN on itself. The slab was cut from the crystal at rev-vdW-DF2's lattice (a = 4.529 Å), and is 6.9 Å thick, with its lowest 50% of atoms held and Hf and N outermost. In rev-vdW-DF2 it had the lowest surface energy of 6 endings with the film's own formula, of 6 low-index faces that aren't polar, each in its smallest cell. In rev-vdW-DF2's tests of this slab with Cl, CO and an adatom, a finer k-mesh than the energies' moved an energy of adsorption by up to 0.02 eV (1.1%), a wider cell (where the site was the same) by 0.01 eV (0.6%), and more held layers by 0.07 eV (3.0%), where the percentages are of those energies' mean size. Its low work function can bring the program's warning of density in the vacuum, but 7.5 Å more vacuum moved the energies of NH₃, NH₂ and Br by at most 0.001 eV (0.1% of their binding). Vibrations are taken on a rigid slab, so by the reduced mass the stretch of a bond to one of its N, other than H's, can be a quarter or more too low.", "method": "Plane-wave PAW DFT in our DFT code. rev-vdW-DF2 made the structures and vibrations, from starts that learned potentials proposed, and r²SCAN+rVV10, optB88-vdW and RPBE are single points on those structures. optB88-vdW is close kin to rev-vdW-DF2, so their agreement shows little, and RPBE has no dispersion, so it binds large fragments too weakly. A star marks what is adsorbed. Each fragment is alone in its cell on a clean face, where a film that grows is crowded and rough. Energies are electronic, with no zero-point energy unless they say so. The slab is Hf40N40, with its lowest 40 atoms held, in a cell of 1.03 nm² by 25 Å, with a dipole correction. Its k-mesh is 2×2 shifted for structures and 3×3 for energies, which are extrapolated from a Gaussian smearing of 0.2 eV. Each energy had a search for lower electronic states. rev-vdW-DF2's also tested for a magnet, and the other methods have spin only where it found one. Wavenumbers are with the slab held still, so by the reduced mass the stretch of a bond to one of its atoms is too low, by up to about half where that atom is much the lighter. Reactants and products are each at their lowest found, and apart, from runs that aren't among those timed here. Atoms count as bonded within 1.22 times the sum of their covalent radii plus 0.1 Å, and hollows of different stacking aren't told apart.", "search": "The learned potential PET-MAD began 18 scans and 40 guesses with the bonds half made, and refined the lowest, which it also tried at 24 other places. Another learned potential climbed from 32 copies of the lowest tops. DFT tried 2 of the lowest paths, and a lower one may exist. Moves between sites and conformers are taken to be faster than the step. One calculator jumped between all these structures, which is the likely cause of any warning on its trajectory's energy.", "known_errors": ["Against 15 barriers of small molecules on Ru, Rh, Ir and NiAl, derived from measurements (three are those of functionals that match molecular beams, one of them RPBE), the mean absolute error was 0.41 eV (46% of the mean size) in rev-vdW-DF2, 0.50 (55%) in r²SCAN+rVV10, 0.35 (39%) in optB88-vdW and 0.16 (18%) in RPBE. On average rev-vdW-DF2 put the 7 from the gas 0.56 eV (77%) too low, the 5 splittings on the surface 0.29 eV (31%) too low and the 3 recombinations 0.28 eV (22%) too high. In rev-vdW-DF2, 29 differences between them of over 0.2 eV (0.87 on average) were 58% off, and 86% had the right sign. So rev-vdW-DF2 missed our pass mark (0.2 eV and 25%, with differences under 50% off and 85% right in sign). RPBE met it. Trends between faces are barely tested. No measured case had a halogen, a precursor or a large ligand, or was on Mo or a silicide.", "In all 26 whole reactions that were checked against tabulated enthalpies (of metal halides, carbonyls and RuO₄), all four methods put the way from the gaseous precursor to the film too far uphill, by a mean 1.6 to 1.9 eV a molecule (47% to 57% of the mean size). Their spread doesn't show this error, and how it's shared among the steps is unknown.", "A random 162 steps were searched again on PET-MAD alone, about three times as hard and from another seed. In rev-vdW-DF2 its top was over 0.1 eV lower (about 14% of a typical barrier) in 24, and that much higher in 11. Only 10 of the lower ones were converged saddles that lead to the products, and those were at most 0.5 eV lower.", "As a test of the program alone, VASP made r²SCAN+rVV10 single points on the same structures for 1099 steps of smaller fragments without spin. Its barriers differed from our DFT code's by a mean 0.004 eV (0.6% of their mean size), and by at most 0.03."], "outcome": "The top is a saddle that was converged on DFT's forces, with a negative curvature along its mode. DFT relaxations from its two sides gave the structures before and after it. Those could stop at 0.05 eV/Å, so either may be a shelf and no true minimum.", "top_above_the_reactants_eV": {"rev-vdW-DF2": 2.67, "r²SCAN+rVV10": 2.76, "optB88-vdW": 2.6, "RPBE": 2.65, "range": "0.16 eV, 6% of their mean size (0.16 eV without RPBE)"}, "reaction_energy_eV": {"rev-vdW-DF2": 2.8, "r²SCAN+rVV10": 2.71, "optB88-vdW": 2.71, "RPBE": 2.74, "range": "0.09 eV, 3% of their mean size (0.09 eV without RPBE)", "signs": "agree"}, "rates": {"about": "By transition-state theory, at kT/h over the highest in free energy of the top and the two sides, with no tunnelling, diffusion or count of equivalent paths. Where two fragments meet, a constant is per site, and is to be multiplied by both coverages. The adsorbate's atoms vibrate harmonically on a rigid slab, with imaginary modes and those under 50 cm⁻¹ raised to that, which understates the entropy of what is loosely bound.", "°C": [200, 300, 400], "forward": {"rev-vdW-DF2_zero_point_change_to_the_top_eV": -0.03, "rev-vdW-DF2_prefactor_over_the_top_at_300_°C_per_s": "3.7e+12", "log10_rate_constant_per_s": {"rev-vdW-DF2": [-16.3, -11.0, -7.3], "r²SCAN+rVV10": [-16.6, -11.5, -7.9], "optB88-vdW": [-15.3, -10.2, -6.6], "RPBE": [-15.6, -10.4, -7.0], "range": [1.3, 1.3, 1.3], "range_without_RPBE": [1.3, 1.3, 1.3]}}, "backward": {"rev-vdW-DF2_zero_point_change_to_the_top_eV": -0.01, "rev-vdW-DF2_prefactor_over_the_top_at_300_°C_per_s": "1.7e+12", "log10_rate_constant_per_s": {"rev-vdW-DF2": [13.0, 13.1, 13.1], "r²SCAN+rVV10": [11.7, 11.8, 11.9], "optB88-vdW": [13.0, 13.1, 13.1], "RPBE": [13.0, 13.1, 13.0], "range": [1.3, 1.3, 1.2], "range_without_RPBE": [1.3, 1.3, 1.2]}}}, "in_rev-vdW-DF2": {"apart": {"Hf(N(CH3)2)N*": "Hf to 4 Hf and 1 N; N to 1 Hf (×2)", "Hf(N(CH3)2)*": "Hf to 4 Hf and 1 N; N to 1 Hf", "N*": "N to 2 Hf"}, "along_the_path": {"before": {"eV_against_the_top_on_the_structures_mesh": -2.59, "parting_Hf1–N11_Å": 1.94, "bonded": "Hf to 4 Hf and 1 N; N to 1 Hf (×2)"}, "top": {"eV_against_the_top_on_the_structures_mesh": 0.0, "parting_Hf1–N11_Å": 3.09, "bonded": "Hf to 4 Hf and 1 N; N to 1 Hf; N to 2 Hf"}, "after": {"eV_against_the_top_on_the_structures_mesh": -0.02, "parting_Hf1–N11_Å": 3.5, "bonded": "Hf to 4 Hf and 1 N; N to 1 Hf; N to 2 Hf"}}, "at_the_top": {"bonds_to_the_slab_Å": {"Hf1–N(s)": [2.08], "Hf1–Hf(s)": [2.95, 3.04, 3.17, 3.22], "N6–Hf(s)": [2.33], "N11–Hf(s)": [2.02, 2.07]}, "own_bonds_Å": {"Hf1–N6": 2.21, "C2–N6": 1.48, "N6–C7": 1.47}, "bader_charge_e": -1.22, "bader_charges_e": {"Hf1": 0.92, "C2": 0.29, "N6": -1.22, "C7": 0.29, "N11": -1.43}, "work_function_eV": {"clean": 2.87, "with_it": 2.98}, "d_band_centre_of_the_bonded_atoms_when_clean_eV": 1.44, "largest_move_of_a_slab_atom_Å": 0.55, "wavenumbers_cm-1": "54 76 90 132 141 154 225 235 245 256 272 365 376 470 569 875 1014 1059 1091 1111 1192 1367 1390 1410 1426 1436 1448 2837 2843 2889 2895 2988 2998", "structure_Å": "Hf1 0.00 0.00 2.05; C2 -0.01 2.96 3.08; H3 0.38 4.00 2.99; H4 -1.03 2.94 2.67; H5 -0.07 2.73 4.16; N6 0.86 2.01 2.36; C7 2.18 2.01 3.01; H8 2.10 1.81 4.10; H9 2.83 1.24 2.56; H10 2.67 3.00 2.90; N11 -0.59 -3.01 1.64; Hf(s) -1.17 -1.86 0.07; Hf(s) 0.89 2.29 0.05; Hf(s) -2.18 1.20 -0.01; Hf(s) 2.01 -0.81 -0.08; N(s) -0.09 0.19 -0.02; Hf(s) -0.16 -4.55 0.32"}}, "notes": ["In rev-vdW-DF2, optB88-vdW, RPBE the top lies below the reactants or the products, so the barrier is only the rise to the higher of those."], "doubts": ["Some of these results are doubtful; see the notes after them."], "notes_on_the_results": {"doubts": ["On a rigid slab the saddle has no imaginary mode, so its lowest one is left out of the rates."]}, "run_times": ["a search for a fragment's poses with the learned potential PET-MAD (91 atoms): 618 s on 16 vCPUs (AMD EPYC).", "a search for a step's saddles with the learned potential PET-MAD (91 atoms): 482 s on 16 vCPUs (AMD EPYC).", "rev-vdW-DF2 search for a saddle and its ends in our DFT code, with the learned potential PET-MAD choosing the steps, 2 runs (91 atoms): 541 to 4,850 s each on 16 vCPUs (AMD EPYC, Intel Xeon).", "rev-vdW-DF2 relaxation of a slab in our DFT code (80 atoms): 41 s on 16 vCPUs (AMD EPYC).", "rev-vdW-DF2 single point on a slab in our DFT code, with a search for lower electronic states, 3 runs (80 to 91 atoms): 50 to 846 s each on 16 vCPUs (AMD EPYC, Intel Xeon).", "r²SCAN+rVV10 single point on a slab in our DFT code, with a search for lower electronic states, 2 runs (80 to 91 atoms): 185 to 236 s each on 16 vCPUs (AMD EPYC, Intel Xeon).", "optB88-vdW single point on a slab in our DFT code, with a search for lower electronic states, 2 runs (80 to 91 atoms): 68 to 153 s each on 16 vCPUs (AMD EPYC).", "RPBE single point on a slab in our DFT code, with a search for lower electronic states, 2 runs (80 to 91 atoms): 60 s each on 16 vCPUs (AMD EPYC).", "searches for saddles and their ends with a learned potential, and not DFT (91 atoms): 23 s on one shared H100.", "rev-vdW-DF2 force constants of an adsorbate by finite differences in our DFT code, 2 runs (91 atoms): 710 to 804 s each on 16 vCPUs (AMD EPYC)."]}